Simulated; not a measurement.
{"formula": "C12H7CuN6O2", "space_group": "P2_1", "property": "spin–orbit splittings at the band edges", "method": {"name": "r²SCAN with spin–orbit coupling", "program": "dft", "known_error": "In our tests on 11 semiconductors with no atom heavier than tellurium, r²SCAN's split-off energies were typically 5% under the measured ones (in Carrier and Wei, arXiv:cond-mat/0403409), while its gaps are usually too narrow, and its spin splittings have had only one test against measurement (Sakano et al., arXiv:1205.3005)."}, "notes": ["The bands, and so the gap, were made self-consistent with spin–orbit coupling, with no atom moved.", "Coordinates of k are in the reciprocal axes of the conventional cell.", "The remaining notes are on the crystal's structure and ground state.", "r²SCAN+rVV10 puts Cu's and Ag's filled d levels too high, so such a compound's gap is typically 0.6 to 1.1 eV too narrow, and can close."], "structure": {"cell": {"a": 5.244, "b": 15.206, "c": 8.202, "beta": 103.57}, "sites": [["Cu", "2a", 0.1311, -0.0056, 0.4134], ["C", "2a", 0.1018, 0.4549, 0.2091], ["C", "2a", 0.1059, 0.7249, 0.1614], ["C", "2a", 0.1967, 0.6463, 0.4986], ["C", "2a", 0.2885, 0.3536, 0.6865], ["C", "2a", 0.3352, 0.7484, 0.3035], ["C", "2a", 0.3557, 0.4638, 0.3215], ["C", "2a", 0.3573, 0.8257, 0.0626], ["C", "2a", 0.3678, 0.7104, 0.4617], ["C", "2a", 0.4051, 0.0494, 0.1366], ["C", "2a", 0.4211, 0.2337, 0.4044], ["C", "2a", 0.426, 0.584, 0.9627], ["C", "2a", 0.4825, 0.8095, 0.2395], ["O", "2a", 0.0651, 0.1713, 0.8359], ["O", "2a", 0.4308, 0.8726, 0.9625], ["N", "2a", 0.0682, 0.592, 0.5384], ["N", "2a", 0.0986, 0.3946, 0.6388], ["N", "2a", 0.1293, 0.7745, 0.0263], ["N", "2a", 0.2493, 0.2521, 0.2927], ["N", "2a", 0.2727, 0.0235, 0.2199], ["N", "2a", 0.4408, 0.9726, 0.589], ["H", "2a", -0.0218, 0.4115, 0.2635], ["H", "2a", 0.0083, 0.5195, 0.188], ["H", "2a", 0.0028, 0.7694, 0.9104], ["H", "2a", 0.1257, 0.4273, 0.0908], ["H", "2a", 0.2268, 0.5592, 0.9152], ["H", "2a", 0.4264, 0.6556, 0.9532], ["H", "2a", 0.5, 0.0655, 0.9062]], "relaxed_in": "r²SCAN+rVV10", "starting_structure": "a measured one from the Crystallography Open Database"}, "values": {"r²SCAN_gap_without_the_coupling_eV": 1.45, "r²SCAN_gap_with_the_coupling_eV": 1.41, "valence_top_at": "zone-boundary point k = (0, 0, 0.5)", "conduction_bottom_at": "near k = (0.46, 0, −0.58)", "valence_spin_splitting_meV": 0, "valence_spin_splitting_coefficient_α_eV_Å": "under 0.05", "conduction_spin_splitting_meV": 1}, "ground_state": {"method": "r²SCAN+rVV10", "program": "dft", "energy_above_hull_meV_per_atom": 294, "magnetic_order": "none"}, "notes_on_the_results": {"notes": ["Without the coupling, neither edge is a threefold level that lies clear of the other bands, so no split-off energy is given.", "Spins at the valence edge: the band's two branches lie within 1 meV of each other. Near the zone-boundary point k = (0, 0, 0.5) they have no splitting that is linear in k, or one with a coefficient under 0.05 eV Å. The fit gives about 0.046, which is too small to be resolved here.", "Spins at the conduction edge: the band's two branches lie 1.4 meV apart. The edge lies 0.092 Å⁻¹ from the zone-boundary point k = (0.5, 0, −0.5), where time reversal makes them meet, and 1.7 meV lower than the band there. That is more than the splitting, so the edge has been moved by something else, and no linear coefficient describes it.", "The remaining notes are on the crystal's structure and ground state.", "Its volume ends 7% smaller than in the measured structure from which it began. The calculation leaves out thermal and zero-point expansion."]}, "run_times": {"this_property": ["r²SCAN single point, 2 runs (56 atoms): 18 s (16 k-points) and 38 s (72 k-points) on 16 vCPUs (AMD EPYC).", "r²SCAN single point with band energies, 2 runs (56 atoms, 16 k-points): 46 s (bands at 57 k-points) and 64 s (bands at 87 k-points) on 16 vCPUs (AMD EPYC).", "r²SCAN+SOC single point with band energies (56 atoms, 16 k-points, with a search for the band edges over many further k-points): 3.9 min on 16 vCPUs (AMD EPYC).", "Together these used 1.8 vCPU-hours."]}}